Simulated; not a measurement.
{"formula": "C", "space_group": "Fd-3m", "property": "a dopant's or impurity's charge states, levels and formation energy", "of": {"defect": "In on C's site"}, "series": ["Guests on C's site in C (Fd-3m)", "In on C's site in different crystals"], "results": {"r²SCAN": {"method": {"name": "r²SCAN supercell at one k-point, searched from several starting structures in PBEsol, corrected for its size, and set against HSE06's band edges, with the energies of the states that are stable or nearly so from a larger supercell of 280 atoms", "program": "VASP 6.6.1 for the supercells and the alignment of the band edges, and our DFT code for the host's permittivities, gap in HSE06 and competing phases, with our own scripts for the search, the relaxations and the size correction", "known_error": "As it's run here, 23 levels of single acceptors were 0.20 eV from measured ones on average, or 48% of their mean depth, and mostly too deep. It gave no value for 1 more, which may be the harder ones. The tests of the method as it's run here weren't blind: the calculation, and our rules for which values count, were refined after results on those cases had been seen, though nothing was fitted to them. With earlier builds and no larger supercell, a blind test missed our pass mark on 15 acceptors, whose depths were 0.20 eV from measured ones on average (75% of the mean depth), and mostly too large. Formation energies were checked only for 8 interstitial 3d metals in Si, and were 0.43 eV (16%) from measured ones on average, and mostly too low.", "formation_energies": "They are VASP's, all lowered by 0.08 eV, which is our DFT code's difference from it on single points at a charge of −1, each with its own elements. That is because VASP's PAW files here are lighter."}, "values": {"host_band_gap_in_HSE06_eV": 5.3, "stable_charges": [2, 1, 0, -1], "transition_levels": [{"charges": "+2/+1", "above_valence_band_eV": 0.08, "below_conduction_band_eV": 5.22}, {"charges": "+1/0", "above_valence_band_eV": 0.97, "below_conduction_band_eV": 4.33}, {"charges": "0/-1", "above_valence_band_eV": 1.84, "below_conduction_band_eV": 3.46}], "formation_energy_with_fermi_level_at_valence_band_top_eV": {"+3": 15.14, "+2": 14.3, "+1": 14.38, "0": 15.35, "-1": 17.19}, "formation_energy_with_fermi_level_in_mid_gap_eV": 14.54, "growth_for_these_energies": {"favours_the_defect": "most", "chemical_potentials_from_elements_at_0_K_eV": {"In": 0.0, "C": 0.12}, "in_equilibrium_with": ["elemental In"]}, "unpaired_electrons": {"+2": null, "+1": 2, "0": 1, "-1": 0}, "capture_of_a_carrier": {"charge_before": 0, "captures": "electron", "zero_phonon_line_eV": 3.46, "relaxation_energy_eV": 0.13, "mean_phonon_energy_meV": 137, "huang_rhys_factor": 0.9, "classical_barrier_to_nonradiative_capture_eV": 21.54, "emission_peak_if_radiative_eV": 3.33, "emission_width_at_300_K_eV": 0.31}}, "bader_charges": {"method": "Bader's partition of r²SCAN's density in our DFT code, on VASP's structures and spins, in units of e. They are usually much smaller than formal charges.", "by_the_cell's_charge": {"+2": {"guest": 1.41, "atom_that_it_replaces": 0.0, "nearest_neighbours": [{"element": "C", "count": 4, "mean_charge": -0.31, "in_the_perfect_crystal": 0.0}]}, "+1": {"guest": 1.39, "atom_that_it_replaces": 0.0, "nearest_neighbours": [{"element": "C", "count": 4, "mean_charge": -0.33, "in_the_perfect_crystal": 0.0}]}, "0": {"guest": 1.34, "atom_that_it_replaces": 0.0, "nearest_neighbours": [{"element": "C", "count": 4, "mean_charge": -0.34, "in_the_perfect_crystal": 0.0}]}, "−1": {"guest": 1.3, "atom_that_it_replaces": 0.0, "nearest_neighbours": [{"element": "C", "count": 4, "mean_charge": -0.35, "in_the_perfect_crystal": 0.0}]}}}, "second_code": {"method": "Our DFT code repeated the stable states in r²SCAN as single points on VASP's structures and spins, with its own PAW files and its own energies of the elements. It then searched each for a lower electronic state, with the spin free and the atoms held. The structures, the band edges, any change in a larger supercell and any hydrogen-like estimate are taken from the first calculation, so those aren't checked.", "levels_above_valence_band": {"(+2/+1)": {"VASP_eV": 0.08, "dft_eV": 0.1, "difference_as_percent_of_the_gap": 0.5}, "(+1/0)": {"VASP_eV": 0.97, "dft_eV": 0.98, "difference_as_percent_of_the_gap": 0.3}, "(0/−1)": {"VASP_eV": 1.84, "dft_eV": 1.85, "difference_as_percent_of_the_gap": 0.2}}, "formation_energy_from_the_elements_in_mid_gap": {"VASP_eV": 14.5, "dft_eV": 14.43, "difference_as_percent": -0.5}, "search_by_charge": {"+2": "It found no state more than 0.05 eV lower.", "+1": "It found no state more than 0.05 eV lower.", "0": "It found no state more than 0.05 eV lower.", "−1": "It found no state more than 0.05 eV lower."}}, "g0w0": {"method": "Our DFT code ran G₀W₀ from r²SCAN, without spin–orbit coupling, on the host's own cell, with a k-mesh of 6×6×6, and on the defect's closed shells, with the supercell's 128 sites and one k-point. A closed shell's quasiparticle gives the level with the atoms held, and our own code corrects that for the cell's size, taking its charge as a point. VASP's energy of the relaxation that follows is added where an electron leaves, and subtracted where one arrives. A level that takes several electrons at once is the mean of its steps. These levels weren't converged in the cell's size or checked against measurements, and a d or f level can depend strongly on the functional from which G₀W₀ starts.", "host's_gap_eV": 5.78, "levels": {"(0/−1)": {"r²SCAN's_level_as_percent_of_HSE06's_gap": 35, "G₀W₀'s_level_above_its_valence_band_eV": 1.86, "as_percent_of_its_gap": 32, "steps": [{"from_charge": -1, "to_charge": 0, "G₀W₀'s_level_with_the_atoms_held_eV": 2.1, "r²SCAN's_relaxation_energy_in_the_first_supercell_eV": 0.13, "change_in_a_larger_supercell_eV": -0.37}]}}}}, "HSE06": {"method": {"name": "HSE06 supercell at one k-point, with the atoms relaxed from where r²SCAN left them after a search in PBEsol, and corrected for its size, with r²SCAN's changes of energy in a larger supercell of 280 atoms", "program": "Our DFT code, after the semilocal runs in VASP 6.6.1, with our own scripts for the search, the relaxations and the size correction", "known_error": "As it's run here, 22 levels of single acceptors were 0.12 eV from measured ones on average, or 29% of their mean depth. It gave no value for 2 more, which may be the harder ones. The tests of the method as it's run here weren't blind: the calculation, and our rules for which values count, were refined after results on those cases had been seen, though nothing was fitted to them."}, "values": {"host_band_gap_eV": 5.3, "stable_charges": [1, 0, -1], "transition_levels": [{"charges": "+1/0", "above_valence_band_eV": 0.73, "below_conduction_band_eV": 4.57}, {"charges": "0/-1", "above_valence_band_eV": 1.58, "below_conduction_band_eV": 3.72}], "capture_of_a_carrier": {"charge_before": 0, "captures": "electron", "zero_phonon_line_eV": 3.72, "relaxation_energy_eV": 0.15, "mean_phonon_energy_meV": 137, "huang_rhys_factor": 1.1, "classical_barrier_to_nonradiative_capture_eV": 21.27, "emission_peak_if_radiative_eV": 3.57, "emission_width_at_300_K_eV": 0.34}}}, "DD-RSH-CAM": {"method": {"name": "DD-RSH-CAM supercell at one k-point, with the atoms relaxed from where r²SCAN left them after a search in PBEsol, and corrected for its size, with r²SCAN's changes of energy in a larger supercell of 280 atoms", "program": "Our DFT code, after the semilocal runs in VASP 6.6.1, with our own scripts for the search, the relaxations and the size correction", "known_error": "As it's run here, 20 levels of single acceptors were 0.53 eV from measured ones on average, or 122% of their mean depth, and mostly too deep. We count that as a miss. It gave no value for 4 more, which may be the harder ones. The tests of the method as it's run here weren't blind: the calculation, and our rules for which values count, were refined after results on those cases had been seen, though nothing was fitted to them."}, "values": {"host_band_gap_eV": 5.56, "stable_charges": [1, 0, -1], "transition_levels": [{"charges": "+1/0", "above_valence_band_eV": 0.94, "below_conduction_band_eV": 4.62}, {"charges": "0/-1", "above_valence_band_eV": 1.79, "below_conduction_band_eV": 3.77}], "capture_of_a_carrier": {"charge_before": 0, "captures": "electron", "zero_phonon_line_eV": 3.77, "relaxation_energy_eV": 0.16, "mean_phonon_energy_meV": 138, "huang_rhys_factor": 1.1, "classical_barrier_to_nonradiative_capture_eV": 20.7, "emission_peak_if_radiative_eV": 3.61, "emission_width_at_300_K_eV": 0.35}}}}, "agreement": "The functionals r²SCAN, HSE06 and DD-RSH-CAM agree that this defect can turn positive (a donor level) or negative (an acceptor level), but not on its charges: in r²SCAN it is stable at a charge of +2, +1, 0 and −1; in HSE06 and DD-RSH-CAM at +1, 0 and −1. A level counts here however deep it is, and needn't dope the crystal. Of the levels that can be compared, (0/−1) differs most: r²SCAN, HSE06 and DD-RSH-CAM put it 35%, 30% and 32% of the way up their gaps, and differ by 5% of the gap. These results aren't independent: the hybrids start from r²SCAN's structures and spins, or from each other's, and try no other charge, and r²SCAN takes HSE06's band edges. At a charge of +2 their spins differ, with a net moment of 1 μB in r²SCAN, 3 μB in HSE06 and 3 μB in DD-RSH-CAM.", "formation_energy_from_the_elements_in_mid_gap": {"about": "The guest comes from its element at 0 K, and any atom that it replaces returns to its own, so no compound limits their chemical potentials. The Fermi level is in the middle of HSE06's gap, and each method has its own lowest charge there. The elements have r²SCAN's structures and magnetic orders in each method, but for weak moments and moves worth under 0.05 eV, and any change that r²SCAN found in a larger supercell is added in each. Unless it's noted otherwise, the r²SCAN and rev-vdW-DF2 values are VASP's, shifted by our DFT code's difference from it on single points in r²SCAN. The HSE06 value comes from the same code and supercells as its levels, with no dispersion forces. The rev-vdW-DF2 value comes from single points in VASP on r²SCAN's structures and spins, at each charge within 0.5 eV of the lowest in r²SCAN. HSE06's and rev-vdW-DF2's formation energies haven't been checked against measurements.", "r²SCAN": {"program": "VASP, shifted towards our DFT code", "charge": -1, "energy_eV": 14.43}, "HSE06": {"program": "our DFT code", "charge": -1, "energy_eV": 14.27, "by_charge_with_fermi_level_at_valence_band_top_eV": {"+1": 14.61, "0": 15.34, "−1": 16.92}}, "rev-vdW-DF2": {"program": "VASP, shifted towards our DFT code", "charge": -1, "energy_eV": 14.16}, "agreement": {"on_the_sign": "they agree", "spread_eV": 0.27, "spread_as_percent_of_the_mean_size": 2}}, "explaining_quantities": {"about": "These are for the first supercell, and the charges that came out stable, except those whose energy is only an estimate. Each functional relaxes from the last one's structure, and stops once it's predicted to gain under 8 meV more (16 in r²SCAN, after its first step), so distances may be a few hundredths of an Å off its own minimum, or still the last one's. One k-point can split bonds that should be equal, by as much as 6% for a soft centre in a narrow gap, and so a splitting of that size doesn't show a real distortion. A guest's move off its site may be false too. Orbitals are Kohn–Sham ones at the supercell's one k-point, which misses the band edges, and count from that functional's own valence-band top with no correction for the cell's charge, so they aren't transition levels. The nearest atoms needn't all be bonded.", "host_band_edges_on_r²SCAN's_structure_with_the_mean_potentials_aligned": {"r²SCAN": {"valence_band_top_eV": 0.0, "conduction_band_bottom_eV": 4.33}, "HSE06": {"valence_band_top_eV": -0.6, "conduction_band_bottom_eV": 4.7}}, "host_static_permittivity_in_r²SCAN_principal_values": [5.8, 5.8, 5.8], "r²SCAN": {"moments_and_shares": "within VASP's atomic spheres", "nearest_atoms_of_the_replaced_atom_Å": {"C": [1.54, 1.54, 1.54, 1.54]}, "by_charge": {"+2": {"is_settled": false, "nearest_atoms_Å": {"C": [1.9, 1.9, 1.94, 1.94]}, "guest_off_its_site_Å": 0.02, "largest_move_of_a_host_atom_Å": 0.39, "the_cell's_moment_μB": 1, "moment_on_the_guest_μB": 0.19, "highest_filled_orbital": {"eV": 0.08, "percent_on_the_guest": 26}, "lowest_empty_orbital": {"eV": 0.32, "percent_on_the_guest": 13}}, "+1": {"nearest_atoms_Å": {"C": [1.9, 1.9, 1.92, 1.93]}, "guest_off_its_site_Å": 0.02, "largest_move_of_a_host_atom_Å": 0.37, "the_cell's_moment_μB": 2, "moment_on_the_guest_μB": 0.32, "highest_filled_orbital": {"eV": 0.21, "percent_on_the_guest": 26}, "lowest_empty_orbital": {"eV": 0.78, "percent_on_the_guest": 25}}, "0": {"nearest_atoms_Å": {"C": [1.88, 1.88, 1.92, 1.92]}, "guest_off_its_site_Å": 0.02, "largest_move_of_a_host_atom_Å": 0.36, "the_cell's_moment_μB": 1, "moment_on_the_guest_μB": 0.16, "highest_filled_orbital": {"eV": 0.9, "percent_on_the_guest": 26}, "lowest_empty_orbital": {"eV": 1.29, "percent_on_the_guest": 23}}, "-1": {"nearest_atoms_Å": {"C": [1.89, 1.89, 1.89, 1.89]}, "guest_off_its_site_Å": 0.01, "largest_move_of_a_host_atom_Å": 0.35, "the_cell's_moment_μB": 0, "highest_filled_orbital": {"eV": 1.37, "percent_on_the_guest": 25}, "lowest_empty_orbital": {"eV": 5.04, "percent_on_the_guest": 1}}}}, "HSE06": {"moments_and_shares": "Hirshfeld's and Voronoi's, in our DFT code", "nearest_atoms_of_the_replaced_atom_Å": {"C": [1.54, 1.54, 1.54, 1.54]}, "by_charge": {"+1": {"nearest_atoms_Å": {"C": [1.89, 1.89, 1.93, 1.93]}, "guest_off_its_site_Å": 0.02, "largest_move_of_a_host_atom_Å": 0.38, "the_cell's_moment_μB": 2, "moment_on_the_guest_μB": 0.25, "highest_filled_orbital": {"eV": 0.28, "percent_on_the_guest": 11}, "lowest_empty_orbital": {"eV": 1.39, "percent_on_the_guest": 11}}, "0": {"nearest_atoms_Å": {"C": [1.88, 1.88, 1.91, 1.91]}, "guest_off_its_site_Å": 0.02, "largest_move_of_a_host_atom_Å": 0.36, "the_cell's_moment_μB": 1, "moment_on_the_guest_μB": 0.13, "highest_filled_orbital": {"eV": 0.96, "percent_on_the_guest": 11}, "lowest_empty_orbital": {"eV": 1.91, "percent_on_the_guest": 10}}, "-1": {"nearest_atoms_Å": {"C": [1.89, 1.89, 1.89, 1.89]}, "guest_off_its_site_Å": 0.01, "largest_move_of_a_host_atom_Å": 0.35, "the_cell's_moment_μB": 0, "highest_filled_orbital": {"eV": 1.37, "percent_on_the_guest": 11}, "lowest_empty_orbital": {"eV": 6.04, "percent_on_the_guest": 0}}}}, "DD-RSH-CAM": {"moments_and_shares": "Hirshfeld's and Voronoi's, in our DFT code", "nearest_atoms_of_the_replaced_atom_Å": {"C": [1.54, 1.54, 1.54, 1.54]}, "by_charge": {"+1": {"nearest_atoms_Å": {"C": [1.89, 1.89, 1.93, 1.93]}, "guest_off_its_site_Å": 0.02, "largest_move_of_a_host_atom_Å": 0.38, "the_cell's_moment_μB": 2, "moment_on_the_guest_μB": 0.25, "highest_filled_orbital": {"eV": 0.3, "percent_on_the_guest": 11}, "lowest_empty_orbital": {"eV": 1.8, "percent_on_the_guest": 11}}, "0": {"nearest_atoms_Å": {"C": [1.88, 1.88, 1.91, 1.92]}, "guest_off_its_site_Å": 0.02, "largest_move_of_a_host_atom_Å": 0.36, "the_cell's_moment_μB": 1, "moment_on_the_guest_μB": 0.13, "highest_filled_orbital": {"eV": 0.98, "percent_on_the_guest": 11}, "lowest_empty_orbital": {"eV": 2.33, "percent_on_the_guest": 10}}, "-1": {"nearest_atoms_Å": {"C": [1.89, 1.89, 1.89, 1.89]}, "guest_off_its_site_Å": 0.01, "largest_move_of_a_host_atom_Å": 0.35, "the_cell's_moment_μB": 0, "highest_filled_orbital": {"eV": 1.36, "percent_on_the_guest": 10}, "lowest_empty_orbital": {"eV": 6.34, "percent_on_the_guest": 0}}}}}, "structure": {"host": {"relaxed_in": "r²SCAN", "relaxed_by": "our DFT code", "origin_choice": 2, "cell": {"a": 3.56}, "sites": [["C", "8a", 0.125, 0.125, 0.125]], "starting_structure": "a measured one from the Crystallography Open Database"}, "defect_in_r²SCAN": {"supercell_vectors_Å": [[7.119, -7.119, 0.0], [7.119, 0.0, 7.119], [0.0, -7.119, 7.119]], "the_16_nearest_atoms_from_the_guest_by_charge_Å": {"+2, not settled": [["C", 1.07, -1.1, 1.11], ["C", 1.07, 1.11, -1.11], ["C", -1.15, 1.1, 1.11], ["C", -1.15, -1.1, -1.11], ["C", -0.02, -1.8, -1.8], ["C", -0.02, 1.8, 1.8], ["C", 1.81, -1.82, 0.02], ["C", 1.81, 1.83, -0.02], ["C", 1.81, -0.02, 1.83], ["C", 1.81, 0.03, -1.83], ["C", -1.84, -1.81, -0.01], ["C", -1.84, 1.82, 0.01], ["C", -1.84, -0.01, -1.82], ["C", -1.84, 0.01, 1.82], ["C", 0.0, -1.83, 1.83], ["C", 0.0, 1.83, -1.83]], "+1": [["C", 1.06, 1.11, -1.11], ["C", 1.06, -1.11, 1.11], ["C", -1.13, 1.1, 1.1], ["C", -1.13, -1.1, -1.11], ["C", 1.8, 1.83, -0.03], ["C", 1.8, -1.83, 0.03], ["C", 1.81, -0.03, 1.83], ["C", 1.8, 0.03, -1.83], ["C", -0.03, 1.82, 1.82], ["C", -0.03, -1.82, -1.82], ["C", -1.84, -1.82, -0.01], ["C", -1.84, 1.82, 0.01], ["C", -1.84, 0.01, 1.82], ["C", -1.84, -0.01, -1.82], ["C", 0.01, -1.84, 1.84], ["C", 0.01, 1.84, -1.84]], "0": [["C", 1.07, 1.09, -1.1], ["C", 1.07, -1.1, 1.1], ["C", -1.14, -1.09, -1.09], ["C", -1.14, 1.09, 1.09], ["C", -0.03, -1.81, -1.81], ["C", -0.03, 1.81, 1.81], ["C", 1.81, 1.83, -0.03], ["C", 1.81, -1.83, 0.03], ["C", 1.81, 0.03, -1.83], ["C", 1.81, -0.03, 1.83], ["C", 0.01, 1.83, -1.83], ["C", 0.01, -1.83, 1.83], ["C", -1.85, -1.82, -0.02], ["C", -1.85, 1.82, 0.02], ["C", -1.85, -0.02, -1.82], ["C", -1.85, 0.02, 1.83]], "-1": [["C", 1.09, -1.09, 1.09], ["C", 1.09, 1.09, -1.09], ["C", -1.1, -1.09, -1.09], ["C", -1.1, 1.09, 1.09], ["C", 1.82, -0.03, 1.83], ["C", 1.82, 0.03, -1.83], ["C", 1.82, -1.83, 0.03], ["C", 1.82, 1.83, -0.03], ["C", 0.02, -1.83, 1.83], ["C", 0.02, 1.83, -1.83], ["C", -0.04, -1.83, -1.83], ["C", -0.04, 1.83, 1.83], ["C", -1.83, 0.03, 1.83], ["C", -1.83, -0.03, -1.83], ["C", -1.83, -1.83, -0.03], ["C", -1.83, 1.83, 0.03]]}}}, "notes": {"on all the methods": ["Charges from +3 to −1 were calculated, in a supercell of 128 atoms whose images lie 10.1 Å apart. There, at one mean-value k-point, away from Γ, VASP relaxed 32 defect structures with PBEsol, and then, with r²SCAN, the best at each charge that the defect held. A relaxation stops, often at its first step in the second functional, once it is predicted to gain under 4 meV more in the first or 8 meV in the second (16 after its first step), and that gain is counted. One that runs out of steps may have up to 50 meV left. The size correction (after Kumagai and Oba) uses a static permittivity of 5.8. Of the structures in PBEsol, 16 began from random distortions, at charges of +2, +1, 0 and −1. Where PBEsol left other forms near the best there, the lowest few were relaxed in r²SCAN too. That stage found no clearly lower state that is counted.", "Only the nearest neighbours are listed, so longer bonds may be left out.", "Every value leaves out spin–orbit coupling, which in r²SCAN hardly changes the host's gap.", "The host was relaxed with its symmetry kept. On a coarser k-mesh that both codes took, VASP's gap with the supercell's PAW files differs from our DFT code's in HSE06 by −0.018 eV (−0.3%), and in DD-RSH-CAM by −0.009 eV (−0.2%).", "DD-RSH-CAM's share of exact exchange comes from the electronic permittivity in r²SCAN, and wasn't made self-consistent. Fitted to the screening in the random-phase approximation on r²SCAN's bands, its inverse range is 1.68 Å⁻¹.", "The search can still miss a lower structure. In 91 settled defects of a random sample, twelve further random starting structures at each charge that they held lowered the least energy at some Fermi level by over 0.1 eV in 11, in r²SCAN's first supercell. The median of those falls was 0.4 eV (17% of the gap), and the largest 1.9 eV. Counting unstable charges too, 27 of 424 states fell by over 0.1 eV. This record's values include no such further random structures.", "To scale any error here, 0.1 eV is 1.9% of this crystal's gap in HSE06. The tests and other runs of ours that the methods' notes cite mostly used earlier builds of the programs."], "on r²SCAN": ["Aligned by the mean electrostatic potential, HSE06's valence-band top lies 0.60 eV below r²SCAN's, and its conduction-band bottom 0.38 eV above r²SCAN's, whose gap is 4.33 eV with the supercell's settings. Unless it is said below, a deep level stays put while those edges move, so its depth changes by that edge's shift.", "With r²SCAN, VASP also relaxed the states that are stable or nearly so in a larger supercell, of 280 atoms whose images lie 12.8 Å apart, and corrected them likewise. That changed their energies by −0.22 eV at +2, −0.10 eV at +1, −0.23 eV at 0 and −0.60 eV at −1. The results include those changes, while the structures are the first cell's. Any other charge takes the change of the nearest one that was repeated. Counting from the valence-band top, the first cell alone gave (+1/0) at 1.10 eV; (0/−1) at 2.21 eV. A still larger cell might move (+2/+1), (+1/0), (0/−1) and the formation energy by up to as much again, either way.", "At a charge of −1, it has 4 C at 1.89 Å, where C had 4 C at 1.54 Å. At a charge of 0, with one unpaired electron and 61% of the atoms' spin on two C and one In, it has 4 C at 1.88 to 1.92 Å, where C had 4 C at 1.54 Å. At a charge of +1, with two unpaired electrons and 51% of the atoms' spin on one In and two C, it has 4 C at 1.90 to 1.93 Å, where C had 4 C at 1.54 Å. At a charge of +2, with one unpaired electron and 62% of the atoms' spin on one In and four C, it has 4 C at 1.90 to 1.94 Å, where C had 4 C at 1.54 Å.", "At a charge of 0 the defect can capture an electron from the conduction-band bottom, which frees 3.46 eV. The atoms then move, by 0.3 amu^½ Å in mass-weighted distance, and give 0.13 eV to phonons, so the emission peaks at 3.33 eV. That relaxation includes its change of −0.03 eV from the first supercell to the larger one in r²SCAN, since that cell changed the two charges' energies unequally. By the forces that set off that motion, the phonons' mean energy is 137 meV, and so the Huang–Rhys factor is 0.9. That makes the band 0.31 eV wide at half its height in the cold, and 0.31 eV at 300 K. The two states' parabolas cross 21.5 eV up, which is the classical barrier to capture without light. Any error in HSE06's gap passes into these energies. Stiff modes rule the phonons' mean energy, so the Huang–Rhys factor is a lower bound. In our tests of an earlier version of this method in GaN, emission peaks were 0.15 to 0.9 eV too low, or 4 to 26% of its gap.", "The spin isn't settled, since in the first supercell, with three unpaired electrons the charge of +2 lies only about 0.11 eV higher than with one. That near the valence-band top, and at so high a charge, (+2/+1) may not lie in the gap at all, given the error of the correction for the cell's size.", "The supercell's shape and volume were held, and the strain around this In reaches its images, so the formation energies may be too high or too low.", "At a charge of +3, where it isn't stable, the last carriers may be the band's own, which only so small a cell holds near the defect. The size correction reaches 3.7 eV in the first supercell, so the energy at a charge of +3 and +2 is less sure. The level (+2/+1) lies inside r²SCAN's own valence band, and would leave the gap if it moved with that edge to HSE06's. HSE06 often makes so wide a gap too narrow, by a few tenths of an eV or, in the widest, by over 2 eV, so levels may lie further from one edge or both than is given, and one just inside the true gap may be missed. The edges' error also passes into the formation energies of charged states, and of those with a shallow or localised carrier.", "The chemical potentials rest on energies at 0 K in r²SCAN, by our DFT code, of the elements, the host and any competing phases, each relaxed within its symmetry and searched for lower magnetic states in small cells. Those phases were picked from lists of known and predicted crystals by earlier calculations and learned potentials' estimates, so one may have been missed. Unmeasured cells that seem to be only the host with a little of the guest weren't counted.", "Carbon's chemical potential is diamond's own, counted from graphite.", "At a charge of −1 the larger supercell changed the energy by far more than is usual, so the two cells may have relaxed to different structures, and the energies and levels there are less sure."], "on HSE06": ["Our DFT code then relaxed the perfect cell and six of the defect's structures in HSE06, on the same lattice. The perfect cell's atoms hardly moved. The valence-band top is the perfect cell's highest level, moved by HSE06's step from its k-point to the true top, and the gap of 5.3 eV is HSE06's by our DFT code.", "At each structure's end our DFT code searched for a lower electronic state, with the net spin free. The atoms were held in that search, so it can miss a state that is lower only once they have moved. At a charge of +3 the state that counts is that search's, with opposed moments and no net spin, and lies 0.12 eV below the state with no net spin from which the search began, which is part of its gain on relaxing.", "With r²SCAN, VASP also relaxed the states that are stable or nearly so in a larger supercell, of 280 atoms whose images lie 12.8 Å apart, and corrected them likewise. That changed their energies by −0.22 eV at +2, −0.10 eV at +1, −0.23 eV at 0 and −0.60 eV at −1. HSE06 wasn't run in that cell, and its energies at those charges are given the same changes. A still larger cell might move a level by up to as much again, either way. Any other charge takes the change of the nearest one that was repeated.", "As the Fermi level rises through the gap, the defect's charge goes from +1 to 0, then −1. (+1/0) lies 0.73 eV above the valence-band top and 4.57 eV below the conduction-band bottom. (0/−1) lies 1.58 eV above the valence-band top and 3.72 eV below the conduction-band bottom.", "Counting from the valence-band top, the study from r²SCAN's energies, in the same gap, has (+2/+1) at 0.08 eV; (+1/0) at 0.97 eV; (0/−1) at 1.84 eV.", "At a charge of −1, it has 4 C at 1.89 Å, where C had 4 C at 1.54 Å. At a charge of 0, with one unpaired electron and 53% of the atoms' spin on two C and one In, it has 4 C at 1.88 to 1.91 Å, where C had 4 C at 1.54 Å. At a charge of +1, with two unpaired electrons and 42% of the atoms' spin on two C and one In, it has 4 C at 1.89 to 1.93 Å, where C had 4 C at 1.54 Å.", "The defect's own relaxation in HSE06 gained 0.14 eV at +3, 0.00 eV at +2, 0.00 eV at +1, 0.00 eV at 0 and 0.00 eV at −1.", "At a charge of 0 the defect can capture an electron from the conduction-band bottom, which frees 3.72 eV. The atoms then move, by 0.4 amu^½ Å in mass-weighted distance, and give 0.15 eV to phonons, so the emission peaks at 3.57 eV. By the forces that set off that motion, the phonons' mean energy is 137 meV, and so the Huang–Rhys factor is 1.1. That makes the band 0.34 eV wide at half its height in the cold, and 0.34 eV at 300 K. The two states' parabolas cross 21.3 eV up, which is the classical barrier to capture without light. Any error in HSE06's gap passes into these energies. Stiff modes rule the phonons' mean energy, so the Huang–Rhys factor is a lower bound. This hybrid's light, as it's calculated here, wasn't checked against measurement.", "HSE06 often makes so wide a gap too narrow, by a few tenths of an eV or, in the widest, by over 2 eV, so levels may lie further from one edge or both than is given, and one just inside the true gap may be missed.", "At a charge of −1 the larger supercell changed the energy by far more than is usual, so the two cells may have relaxed to different structures, and the energies and levels there are less sure. The capture's numbers may then be far off, since its energy includes that change, and its relaxation is the first cell's."], "on DD-RSH-CAM": ["Our DFT code then relaxed the perfect cell and six of the defect's structures in DD-RSH-CAM, on the same lattice. The perfect cell's atoms hardly moved. The valence-band top is the perfect cell's highest level, moved by DD-RSH-CAM's step from its k-point to the true top, and the gap of 5.6 eV is DD-RSH-CAM's by our DFT code. DD-RSH-CAM's share of exact exchange falls from 100% at short range to 17% at long range, which is the inverse of the crystal's electronic permittivity, and is half way between at 0.3 Å.", "At each structure's end our DFT code searched for a lower electronic state, with the net spin free. The atoms were held in that search, so it can miss a state that is lower only once they have moved. At a charge of +3 the state that counts is that search's, with opposed moments and no net spin, and lies 0.13 eV below the state with no net spin from which the search began, which is part of its gain on relaxing.", "With r²SCAN, VASP also relaxed the states that are stable or nearly so in a larger supercell, of 280 atoms whose images lie 12.8 Å apart, and corrected them likewise. That changed their energies by −0.22 eV at +2, −0.10 eV at +1, −0.23 eV at 0 and −0.60 eV at −1. DD-RSH-CAM wasn't run in that cell, and its energies at those charges are given the same changes. A still larger cell might move a level by up to as much again, either way. Any other charge takes the change of the nearest one that was repeated.", "As the Fermi level rises through the gap, the defect's charge goes from +1 to 0, then −1. (+1/0) lies 0.94 eV above the valence-band top and 4.62 eV below the conduction-band bottom. (0/−1) lies 1.79 eV above the valence-band top and 3.77 eV below the conduction-band bottom.", "Counting from the valence-band top, the study from r²SCAN's energies, in HSE06's gap of 5.3 eV, has (+2/+1) at 0.08 eV; (+1/0) at 0.97 eV; (0/−1) at 1.84 eV. That puts (+2/+1) 5.22 eV, (+1/0) 4.33 eV and (0/−1) 3.46 eV below HSE06's conduction-band bottom.", "At a charge of −1, it has 4 C at 1.89 Å, where C had 4 C at 1.54 Å. At a charge of 0, with one unpaired electron and 54% of the atoms' spin on two C and one In, it has 4 C at 1.88 to 1.92 Å, where C had 4 C at 1.54 Å. At a charge of +1, with two unpaired electrons and 42% of the atoms' spin on two C and one In, it has 4 C at 1.89 to 1.93 Å, where C had 4 C at 1.54 Å.", "The defect's own relaxation in DD-RSH-CAM gained 0.15 eV at +3, 0.00 eV at +2, 0.01 eV at +1, 0.00 eV at 0 and 0.00 eV at −1.", "At a charge of 0 the defect can capture an electron from the conduction-band bottom, which frees 3.77 eV. The atoms then move, by 0.4 amu^½ Å in mass-weighted distance, and give 0.16 eV to phonons, so the emission peaks at 3.61 eV. By the forces that set off that motion, the phonons' mean energy is 138 meV, and so the Huang–Rhys factor is 1.1. That makes the band 0.35 eV wide at half its height in the cold, and 0.35 eV at 300 K. The two states' parabolas cross 20.7 eV up, which is the classical barrier to capture without light. Any error in DD-RSH-CAM's gap passes into these energies. Stiff modes rule the phonons' mean energy, so the Huang–Rhys factor is a lower bound. This hybrid's light, as it's calculated here, wasn't checked against measurement.", "At a charge of −1 the larger supercell changed the energy by far more than is usual, so the two cells may have relaxed to different structures, and the energies and levels there are less sure. The capture's numbers may then be far off, since its energy includes that change, and its relaxation is the first cell's."]}, "run_times": ["HSE06 single point, with a search for lower states, in our DFT code (128 atoms): 159 s on 8 vCPUs (AMD EPYC).", "HSE06 relaxation, with a search for lower states, in our DFT code, 7 runs (128 atoms): 114 to 963 s each on 8 vCPUs (AMD EPYC, Intel Xeon).", "HSE06 band edges of the host in our DFT code (2 atoms): 4 s on 16 vCPUs (AMD EPYC).", "DD-RSH-CAM single point, with a search for lower states, in our DFT code, 2 runs (128 atoms): 76 to 202 s each on 8 vCPUs (AMD EPYC).", "DD-RSH-CAM relaxation, with a search for lower states, in our DFT code, 7 runs (128 atoms): 118 to 2,004 s each on 8 vCPUs (AMD EPYC, Intel Xeon).", "DD-RSH-CAM band edges of the host in our DFT code (2 atoms): 6 s on 16 vCPUs (AMD EPYC).", "HSE06 single point, with a search for lower states, in our DFT code (128 atoms): 8 s on one H200.", "HSE06 single point of a reference in our DFT code, 2 runs (1 to 4 atoms): 16 to 20 s each on 8 vCPUs (AMD EPYC).", "r²SCAN single point, with a search for lower states, in our DFT code, 5 runs (128 atoms): 28 to 158 s each on 8 vCPUs (AMD EPYC, Intel Xeon).", "r²SCAN single point of a reference in our DFT code, 2 runs (1 to 4 atoms): 3 to 4 s each on 8 vCPUs (AMD EPYC).", "G₀W₀ of the host in our DFT code (2 atoms): 8 s on 16 vCPUs (AMD EPYC).", "G₀W₀ of a doped supercell in our DFT code (128 atoms): 166 s on 16 vCPUs (Intel Xeon)."]}